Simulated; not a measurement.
{"property": "migration barrier, by several methods", "host": "TiO2", "host_structure": "anatase", "defect": "interstitial Cu", "charge": 1, "unpaired_electrons": 0, "definition": "The highest point of the lowest path that was found on which the guest can travel without end in at least one direction, counted from the defect's lowest form (a form is a relaxed local minimum), at a fixed charge and spin. As for diffusion in equilibrium, the path needn't pass through that form, though a guest that starts there has to get out of it first. The guest may take a host atom's site while that atom stays beside it (within 3.3 Å for the lowest form, unless the path has a lower one, and about 4.7 Å on the way, or 0.3 Å more in the larger cell). It leaves out the energy to form the defect, and any trapping at others. That path is r²SCAN's, for travel in all three dimensions. A rough first look in r²SCAN tried the charges +2, +1 and 0, and set aside 0, for which it had no lowest form that held its carriers. This one was taken as the usual ion. It needn't be the stable one at a given Fermi level.", "in_every_method": "The structures are r²SCAN's, in fixed supercells on the host's r²SCAN lattice, and the other methods' values are at those. A method shares the doubts of those that it builds on. There is no zero-point, thermal or spin–orbit term, and the two functionals have no added dispersion term. The values are for supercells with no spin polarisation, and a state with opposite moments on two parts of the defect can be lower. A charged cell has a uniform background, and no correction, which would nearly cancel in a barrier.", "check_against_measurements": "The only measured barriers of interstitials in oxides were of H, Li and He in TiO₂, SnO₂ and In₂O₃. The methods agreed far better with each other than with those. The search can miss a lower form or path, which no later method would mend, and a measured barrier can include trapping or be along a harder direction.", "methods": [{"method": "r²SCAN", "program": "dft", "how": "Plane-wave PAW DFT, on the host's r²SCAN lattice, with the supercell fixed and all atoms free. Forms were relaxed from many starts and joined by climbing-image elastic bands, in r²SCAN at 420 eV, in 96 sites with one mean-value k-point. The search then went on from its low forms and hops in 216 sites with one mean-value k-point. In all it took 40 relaxations and 10 bands in r²SCAN. r²SCAN's barrier is from single points on the deciding structures, at 520 eV with 2×2×2 k-points. Those runs were made earlier, and aren't among the times below.", "known_error": "It missed 5 measured barriers in oxides by 0.42 eV on average (at worst 1.16 too low).", "barrier_eV": 0.57}, {"method": "HSE06", "program": "dft", "how": "r²SCAN's value, plus the change from r²SCAN to HSE06 in self-consistent single points, in 96 sites at 520 eV with one mean-value k-point.", "known_error": "It missed 5 measured barriers in oxides by 0.44 eV on average (at worst 1.17 too low).", "barrier_eV": 0.57}, {"method": "RPA+ on r²SCAN's orbitals", "program": "dft", "how": "r²SCAN's value, plus the change from r²SCAN to exact exchange with random-phase correlation and a local short-range correction, evaluated once on r²SCAN's orbitals. That is for the whole cell of 96 sites at 500 eV, without the cores' correlation, at the one k-point (½, ½, 0).", "known_error": "It missed 5 measured barriers in oxides by 0.47 eV on average (at worst 1.16 too low). Another k-point moved its change by up to 0.24 eV in a test with a small gap, and by 0.03 or less in four others.", "barrier_eV": 0.61, "each_run_with_its_scf": ["28.0 minutes on 32 vCPUs, with 24 GiB", "26.6 minutes on 32 vCPUs, with 24 GiB"]}, {"method": "RPA+ on HSE06's orbitals", "program": "dft", "how": "HSE06's value, plus the change from HSE06 to exact exchange with random-phase correlation and a local short-range correction, evaluated once on HSE06's orbitals. That is for the whole cell of 96 sites at 500 eV, without the cores' correlation, at the one k-point (½, ½, 0).", "known_error": "It missed 5 measured barriers in oxides by 0.47 eV on average (at worst 1.16 too low). Other k-points moved its change by up to 0.05 eV in five hops in Si and Ge.", "barrier_eV": 0.61, "each_run_with_its_scf": ["35.2 minutes on 32 vCPUs, with 34 GiB", "33.5 minutes on 32 vCPUs, with 34 GiB"]}, {"method": "CCSD(T) embedded in RPA+", "program": "dft", "how": "The value in RPA+ on HSE06's orbitals, plus the change when coupled cluster with singles, doubles and perturbative triples replaces it for 58 electrons on and around 1 Cu and 5 O, in the same cell and at the same k-point. It keeps about 8 to 11 virtual natural orbitals for each occupied one, with an MP2 correction for more. The rest of the crystal stays in RPA+.", "known_error": "It missed 5 measured barriers in oxides by 0.46 eV on average (at worst 1.13 too low). A larger region or more virtual orbitals moved it by up to 0.03 eV in five simple closed-shell hops.", "barrier_eV": 0.68, "each_run_with_its_scf_and_rpa": ["71.4 minutes on 32 vCPUs, with 39 GiB", "70.8 minutes on 32 vCPUs, with 39 GiB"]}], "warnings_in_those_runs": {"correlation_precision": "With these settings, the correlated method runs partly below double precision."}, "structures": {"about": "r²SCAN's places in the smaller cell, in Å, of the atoms near the change, at the minimum and then at the saddle, where like atoms are paired by nearness. The saddle needn't lie beside the minimum, so the arrows needn't show a single hop, and an atom's periodic image may be nearer to the guest than the place that is shown. A star marks CCSD(T)'s region.", "unit_cell_ang": [[3.778, 0.0, 0.0], [0.0, 3.778, 0.0], [0.0, 0.0, 9.583]], "supercell_ang": [[-7.556, -7.556, 0.0], [7.556, -7.556, 0.0], [0.0, 7.556, 9.583]], "atoms": ["Cu* 0.00 0.00 0.00 → -0.94 -0.01 -1.14", "O* 0.00 -0.01 -2.75 → 0.06 -0.01 -2.77", "O* -1.96 -0.01 0.47 → -1.94 -0.01 0.49", "O* 0.00 1.95 -0.34 → -0.01 1.90 -0.34", "O* 0.00 -1.95 -0.34 → -0.01 -1.91 -0.34", "O* 1.96 -0.01 0.47 → 1.86 -0.01 0.46", "O -1.89 1.88 -1.92 → -1.88 1.89 -1.93", "O -1.89 -1.90 -1.92 → -1.88 -1.91 -1.93", "Ti 0.00 1.91 -2.35 → 0.07 2.00 -2.40", "Ti 0.00 -1.93 -2.35 → 0.07 -2.01 -2.40", "Ti -1.96 -1.96 0.06 → -1.95 -2.01 0.13", "Ti -1.96 1.96 0.06 → -1.95 2.00 0.13", "Ti 1.96 1.96 0.06 → 1.86 1.89 0.07", "Ti 1.96 -1.96 0.06 → 1.86 -1.90 0.07", "O 0.00 -0.01 2.87 → 0.00 -0.01 2.85", "Ti -1.91 -0.01 2.47 → -1.90 -0.01 2.46", "Ti 1.92 -0.01 2.47 → 1.90 -0.01 2.45", "O -3.77 -0.01 -2.75 → -3.75 -0.01 -2.73", "O 1.89 1.88 -1.92 → 1.89 1.92 -1.93", "O 1.89 -1.90 -1.92 → 1.89 -1.93 -1.93"]}, "run_times": ["r²SCAN single point, in the DFT code, 2 runs (97 atoms): 14 to 17 s each on 16 vCPUs (AMD EPYC).", "HSE06 single point, in the DFT code, 2 runs (97 atoms): 57 to 78 s each on 16 vCPUs (AMD EPYC).", "RPA+ single point on r²SCAN's orbitals, in the DFT code, 2 runs (97 atoms): 1,597 to 1,683 s each on 32 vCPUs (AMD EPYC).", "RPA+ single point on HSE06's orbitals, in the DFT code, 2 runs (97 atoms): 2,008 to 2,114 s each on 32 vCPUs (AMD EPYC).", "CCSD(T) within RPA+ single point on HSE06's orbitals, in the DFT code, 2 runs (97 atoms): 4,250 to 4,286 s each on 32 vCPUs (AMD EPYC)."]}